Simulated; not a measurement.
{"step": "AlH3(N(CH3)3)* → AlH2(N(CH3)3)* + H*", "covered_by": "(CH3)3CN*, 5 in the cell, or 2.9 a nm²", "face": "Mo(110)", "about": "Part of a network of reactions for the thermal atomic layer deposition of Mo on itself. The slab was cut from the crystal at rev-vdW-DF2's lattice (a = 3.149 Å), and is 6.7 Å thick, with its lowest 50% of atoms held. In rev-vdW-DF2's tests of this slab with Cl, CO and an adatom, a finer k-mesh than the energies' moved an energy of adsorption by up to 0.03 eV (1.5%), a wider cell (where the site was the same) by 0.02 eV (0.8%), and more held layers by 0.02 eV (0.9%), where the percentages are of those energies' mean size. ", "method": "Plane-wave PAW DFT in our DFT code. rev-vdW-DF2 made the structures and vibrations, from starts that learned potentials proposed, and r²SCAN+rVV10, optB88-vdW and RPBE are single points on those structures. optB88-vdW is close kin to rev-vdW-DF2, so their agreement shows little. RPBE has no dispersion, so it binds large fragments too weakly, to the slab and to each other. A star marks what is adsorbed. Energies are electronic, with no zero-point energy unless they say so. PET-MAD ran with D3 dispersion. The slab is Mo100, with its lowest 50 atoms held, in a cell of 1.75 nm² by 25 Å, with a dipole correction. Its k-mesh is 2×2 shifted for structures and 3×3 for energies, which are extrapolated from a Gaussian smearing of 0.2 eV. Each energy had a search for lower electronic states. rev-vdW-DF2's also tested for a magnet, and the other methods have spin only where it found one. In a bond or a structure the slab's atoms are marked (s) and the layer's (l), and z is from the slab's highest atom under the layer alone. Atoms count as bonded within 1.22 times the sum of their covalent radii plus 0.1 Å, and hollows of different stacking aren't told apart. Wavenumbers are with the slab held still, so by the reduced mass the stretch of a bond to one of its atoms is too low, by up to about half where that atom is much the lighter. The layer is held still too, so the stretch of a heavy atom's bond to one of its light atoms can be several times too low. The layer's copies are spectators, and whatever the equation names is added to them. Every structure has that same count, which stay whole on the slab but are arranged anew, and its energy is taken against the layer alone, as its own search arranged it, which needn't be the lowest way. What is added can squeeze the spectators into the rest of a small cell, which can cost more than on a wide face at this coverage. Only a metal atom that is added, bare or in a complex, may bond to spectators, and not if one of its ligands is their like. Any other bond to one counts as another species, and so as another step. Whether such a layer would form, or last at a process's temperature, isn't tested here. Each reactant and product is at its lowest found, in a cell of its own with the whole layer. But AlH3(N(CH3)3)* was sought by landing the free molecule, so a lower form may lie behind a barrier. A path may pass through such a form, and the values still count from the given one.", "the_layer_alone_in_rev-vdW-DF2": {"copies_by_their_bonds": {"N to 3 Mo": 5}}, "search": "The learned potential PET-MAD began 18 scans and 40 guesses with the bonds half made, tried tops in 64 further arrangements of the spectators, and refined the lowest. DFT tried 3 of its lowest paths, and a lower one may exist. Moves between sites, of the spectators too, are taken to be faster than the step.", "known_errors": ["Against 15 barriers of small molecules on Ru, Rh, Ir and NiAl, derived from measurements (three are those of functionals that match molecular beams, one of them RPBE), the mean absolute error was 0.41 eV (46% of the mean size) in rev-vdW-DF2, 0.50 (55%) in r²SCAN+rVV10, 0.35 (39%) in optB88-vdW and 0.16 (18%) in RPBE. On average rev-vdW-DF2 put the 7 from the gas 0.56 eV (77%) too low, the 5 splittings on the surface 0.29 eV (31%) too low and the 3 recombinations 0.28 eV (22%) too high. In rev-vdW-DF2, 29 differences between them of over 0.2 eV (0.87 on average) were 58% off, and 86% had the right sign. So rev-vdW-DF2 missed our pass mark (0.2 eV and 25%, with differences under 50% off and 85% right in sign). RPBE met it. Trends between faces are barely tested. No measured case had a halogen, a precursor or a large ligand, or was on Mo or a silicide.", "In all 26 whole reactions that were checked against tabulated enthalpies (of metal halides, carbonyls and RuO₄), all four methods put the way from the gaseous precursor to the film too far uphill, by a mean 1.6 to 1.9 eV a molecule (47% to 57% of the mean size). Their spread doesn't show this error, and how it's shared among the steps is unknown.", "That check is of clean faces. Among spectators only two values were checked, water's binding among O on Ru and CO's barrier to burning among O on Rh (with 0.44 of a layer, against the measured 0.5), and the mean absolute error was 0.18 eV (20% of the mean size) in rev-vdW-DF2, 0.33 (37%) in r²SCAN+rVV10, 0.18 (21%) in optB88-vdW and 0.27 (30%) in RPBE. These are too few for a pass.", "A lower arrangement may exist. A fragment that is no step's reactant has seldom had such a start.", "Of 161 random states and tops on covered faces, a search twice as long from another seed found one lower by over 0.1 eV for 29 (18%), by 1.12 eV at most, and only a higher one for 25. It found one for 1 of the 2 that had none.", "In 14 random cases with no spin in the narrower cells, VASP's r²SCAN+rVV10 gave the saddles' heights over their two ends within 0.008 eV of this program's on average (1.0% of their mean size), and 0.04 eV at worst."], "outcome": "The top is a saddle that was converged on DFT's forces, with a negative curvature along its mode. DFT relaxations from its two sides gave the structures before and after it. Those could stop at 0.05 eV/Å, so either may be a shelf and no true minimum.", "top_above_the_reactants_eV": {"covered": {"rev-vdW-DF2": 0.19, "r²SCAN+rVV10": 0.2, "optB88-vdW": 0.21, "RPBE": 0.18, "range": "0.03 eV, 15% of their mean size (0.02 eV without RPBE)"}, "clean": {"rev-vdW-DF2": 0.08, "r²SCAN+rVV10": 0.07, "optB88-vdW": 0.1, "RPBE": 0.08}}, "top_above_the_free_molecule_eV": {"covered": {"rev-vdW-DF2": -2.47, "r²SCAN+rVV10": -2.88, "optB88-vdW": -2.4, "RPBE": -0.5, "range": "2.38 eV, 115% of their mean size (0.48 eV without RPBE)", "signs": "agree"}, "clean": {"rev-vdW-DF2": -3.46, "r²SCAN+rVV10": -3.88, "optB88-vdW": -3.33, "RPBE": -2.51}}, "rise_of_the_top_from_the_clean_face_eV": {"rev-vdW-DF2": 0.99, "r²SCAN+rVV10": 1.0, "optB88-vdW": 0.93, "RPBE": 2.02, "range": "1.09 eV, 88% of their mean size (0.07 eV without RPBE)", "signs": "agree"}, "entrance": "PET-MAD pressed the molecule through the layer onto the slab and lifted it off in several ways, and DFT relaxed only the highest point of the lowest one or two, with the height of its centre held and springs that keep its bonds from stretching far, which can raise it. A point whose layer then moved by over 0.8 Å is passed over, so the easiest way in may be lower. It lay 5.8 Å from the slab, and at -0.22 eV against the free molecule in rev-vdW-DF2. So no clear barrier over the gas was seen, but the potential may hide one further in.", "rates": {"about": "By transition-state theory, at kT/h over the highest in free energy of the top and the two sides, with no tunnelling, diffusion or count of equivalent paths. Where two fragments meet, a constant is per site, and is to be multiplied by both coverages. The adsorbate's atoms vibrate harmonically on a rigid slab, with imaginary modes and those under 50 cm⁻¹ raised to that, which understates the entropy of what is loosely bound. They leave out the layer's own vibrations and the entropy of its arrangements. The products apart have no energy here, so no rise to them is counted.", "°C": [200, 300, 400], "forward": {"rev-vdW-DF2_zero_point_change_to_the_top_eV": -0.07, "rev-vdW-DF2_prefactor_over_the_top_at_300_°C_per_s": "1.5e+13", "log10_rate_constant_per_s": {"rev-vdW-DF2": [11.9, 12.2, 12.4], "r²SCAN+rVV10": [11.8, 12.1, 12.3], "optB88-vdW": [11.7, 12.0, 12.2], "RPBE": [12.0, 12.2, 12.4], "range": [0.3, 0.2, 0.2], "range_without_RPBE": [0.2, 0.2, 0.2]}}, "from_the_gas": {"about": "Of an ideal gas that is trapped at every collision, and then either leaves or takes this step, on 15 sites a nm². It assumes a free way to where the path begins, which may be a ready hole in the layer, so the real chance may be orders of magnitude lower.", "collisions_per_site_and_s_at_10_Pa": [8600.0, 7800.0, 7200.0], "log10_chance_per_collision_if_the_way_in_is_free": {"rev-vdW-DF2": [0.0, 0.0, 0.0], "r²SCAN+rVV10": [0.0, 0.0, 0.0], "optB88-vdW": [0.0, 0.0, 0.0], "RPBE": [-0.5, -1.1, -1.5], "range": [0.5, 1.1, 1.5], "range_without_RPBE": [0.0, 0.0, 0.0]}}}, "in_rev-vdW-DF2": {"apart": {"AlH3(N(CH3)3)*": "Al to 4 Mo; H to 1 Mo (×3)", "H*": "H to 3 Mo"}, "along_the_path": {"before": {"eV_against_the_top_on_the_structures_mesh": -0.18, "parting_Al1–H16_Å": 1.8, "bonded": "Al to 4 Mo; H to 1 Mo (×3)"}, "top": {"eV_against_the_top_on_the_structures_mesh": 0.0, "parting_Al1–H16_Å": 2.1, "bonded": "Al to 4 Mo; H to 1 Mo (×3)"}, "after": {"eV_against_the_top_on_the_structures_mesh": -0.18, "parting_Al1–H16_Å": 2.9, "bonded": "Al to 4 Mo; H to 1 Mo (×2); H to 2 Mo"}}, "at_the_top": {"bonds_to_the_slab_Å": {"Al1–Mo(s)": [2.56, 2.61, 2.71, 3.26], "H15–Mo(s)": [1.86], "H16–Mo(s)": [1.83], "H17–Mo(s)": [1.88]}, "own_bonds_Å": {"Al1–N6": 2.09, "C2–N6": 1.49, "N6–C7": 1.49, "N6–C11": 1.49, "Al1–H15": 1.79, "Al1–H17": 1.78}, "bader_charge_e": 0.0, "bader_charges_e": {"Al1": 1.78, "C2": 0.28, "N6": -1.13, "C7": 0.28, "C11": 0.28}, "work_function_eV": {"the_layer_alone": 3.5, "with_it": 2.81}, "wavenumbers_cm-1": "537i 75 101 123 142 150 171 226 237 268 290 302 304 383 412 416 426 515 555 812 979 981 1035 1075 1086 1088 1131 1216 1223 1226 1357 1393 1395 1401 1426 1432 1434 1436 1454 1456 1463 1528 2925 2927 2932 3038 3050 3052 3090 3093 3097", "to_the_nearest_spectators_Å": ["H5–H(l) 2.04", "H9–H(l) 2.06", "H14–H(l) 2.08"], "structure_Å": "Al1 0.00 0.00 1.91; C2 1.05 0.56 4.65; H3 0.91 1.61 4.38; H4 0.95 0.45 5.74; H5 2.05 0.24 4.35; N6 0.04 -0.29 3.97; C7 0.33 -1.71 4.30; H8 1.32 -1.98 3.91; H9 -0.42 -2.35 3.84; H10 0.32 -1.84 5.39; C11 -1.30 0.05 4.52; H12 -1.52 1.10 4.34; H13 -1.32 -0.16 5.60; H14 -2.05 -0.57 4.02; H15 -1.43 1.07 1.86; H16 0.10 -2.06 1.52; H17 1.20 1.30 1.83; Mo(s) -0.58 -1.50 -0.08; Mo(s) -1.56 1.15 0.01; Mo(s) 2.16 -1.36 -0.12; Mo(s) 1.29 1.17 -0.04; H(l) 3.15 1.09 2.85; H(l) -1.25 -3.81 2.64; H(l) -4.01 -1.28 4.04"}}, "notes": ["Some of the clean face's values are from a cell of another width."], "doubts": ["Some of these results are doubtful; see the notes after them."], "notes_on_the_results": {"doubts": ["On PET-MAD 8 of 56 starts of AlH3(N(CH3)3)* broke up, so it may split where it reaches the slab, as most of those starts put it in a ready hole in the layer. Its state is only the lowest that stayed whole.", "In rev-vdW-DF2 1 of 3 starts of AlH3(N(CH3)3)* on the clean face didn't stay as they were. The lowest of those became AlH2(N(CH3)3)* + H*, 0.11 eV above the given state, which may be short-lived.", "On PET-MAD 71 of 112 starts of AlH3(N(CH3)3)* on the clean face broke up, so it may split as it lands. Its state is only the lowest that stayed whole."]}, "run_times": ["a search for a fragment's layers with the learned potential PET-MAD (226 atoms): 4,236 s on 16 vCPUs (AMD EPYC).", "anneals by molecular dynamics, and relaxations with a learned potential, and not DFT (170 atoms): 142 s on one shared H100.", "relaxations with a learned potential, and not DFT (170 atoms): 2 s on one shared H100.", "rev-vdW-DF2 relaxation of a slab in our DFT code, 4 runs (170 atoms): 277 to 563 s each on 16 vCPUs (AMD EPYC).", "a run of our DFT code that needed more memory, 2 runs (170 to 187 atoms): 297 to 348 s each on 16 vCPUs (AMD EPYC).", "rev-vdW-DF2 single point on a slab in our DFT code, with a search for lower electronic states, 2 runs (170 to 187 atoms): 303 to 787 s each on 32 vCPUs (AMD EPYC, Intel Xeon).", "a search for a fragment's poses with the learned potential PET-MAD (117 atoms): 1,320 s on 16 vCPUs (AMD EPYC).", "a search for a step's saddles with the learned potential PET-MAD, 2 runs (117 to 187 atoms): 1,380 to 2,721 s each on 16 vCPUs (AMD EPYC, Intel Xeon).", "a search for a fragment's poses among spectators with the learned potential PET-MAD (187 atoms): 2,172 s on 16 vCPUs (AMD EPYC).", "rev-vdW-DF2 search for a saddle and its ends in our DFT code, with the learned potential PET-MAD choosing the steps (187 atoms): 1,977 s on 16 vCPUs (AMD EPYC).", "r²SCAN+rVV10 single point on a slab in our DFT code, with a search for lower electronic states, 2 runs (170 to 187 atoms): 345 to 501 s each on 16 vCPUs (AMD EPYC, Intel Xeon).", "optB88-vdW single point on a slab in our DFT code, with a search for lower electronic states, 2 runs (170 to 187 atoms): 108 to 170 s each on 16 vCPUs (AMD EPYC).", "RPBE single point on a slab in our DFT code, with a search for lower electronic states, 2 runs (170 to 187 atoms): 95 to 106 s each on 16 vCPUs (AMD EPYC).", "rev-vdW-DF2 single point on a slab in our DFT code, with a search for lower electronic states (170 atoms): 82 s on 16 vCPUs (AMD EPYC).", "rev-vdW-DF2 force constants of an adsorbate by finite differences in our DFT code, 3 runs (187 atoms): 1,091 to 1,712 s each on 16 vCPUs (AMD EPYC)."]}